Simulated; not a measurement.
{"property": "capture of carriers at a defect's level", "host": "α-Al₂O₃", "formula": "Al2O3", "space_group": "R-3c", "defect": "Ga on a site of Al next to Y on a site of Al", "symbol": "Ga_Al–Y_Al", "level": "(0/-1)", "series": ["Capture at the levels of Ga_Al–Y_Al in α-Al₂O₃", "Capture at the (0/-1) level of Ga_Al in α-Al₂O₃, alone and with a neighbouring defect", "Capture at the (0/-1) level of Y_Al in α-Al₂O₃, alone and with a neighbouring defect"], "method": "Every value is calculated by DFT, and not measured, in our plane-wave PAW DFT code. Each is under its method's name: the screened hybrid HSE06; DD-r²SCAN, which is r²SCAN with a share of 1/ε∞ = 0.322 of unscreened exact exchange; the middle-range hybrid HISS; or plain r²SCAN, whose gap is too narrow. The cell has 190 sites, on r²SCAN's lattice, with one mean-value k-point and smooth cutoffs centred on 510 eV (HSE06 and HISS) and 540 eV (DD-r²SCAN and r²SCAN). Each charge's start came from a search of many sites, shapes and spins in r²SCAN and HSE06, on an earlier build. HSE06 relaxed those starts. To find two states that a downhill path joins, one charge's structure is then given the other charge and relaxed. Each method relaxed both states at those spins, and followed each along the line through the minima, with closed shells kept unpolarised. Lower electronic states were searched for at both minima's structures, and not at the other points. The points take a looser SCF tolerance than the default, which moved a test's energy by under 0.2 meV. Where the carrier leaves its orbital on the defect, the difference of the two curves is extended as a straight line. Levels have Kumagai and Oba's correction (Phys. Rev. B 89, 195205), and count from that method's own band edges. The ions beyond the cell are added, as a second vibration that a point charge displaces, to the relaxation energies, Huang–Rhys factors, light, barriers and cross-sections. Cross-sections follow Alkauskas, Yan and Van de Walle (Phys. Rev. B 90, 075202), on each method's anharmonic curves. All take HSE06's electron–phonon coupling with the bands within 26 meV of the edge, uncorrected for the cell's charge, and a point charge's Sommerfeld factor at HSE06's harmonic mean mass. That analysis is by our own code. There is no spin–orbit coupling, dispersion term, vibrational entropy or narrowing of the gap by vibrations.", "lab_check": {"result": "This kind missed most of the marks that were set before it was compared with measurements. Only its levels passed. The figures are HSE06's, mostly for Si, Ge and GaN, and no gate oxide or silicon nitride was checked.", "levels": "Passed in HSE06 and DD-r²SCAN, and missed in the other two. 55 of 57 were found, and missed by 0.13 eV on average (10% of the gap), and by up to 0.67. DD-r²SCAN's missed by 0.13, HISS's by 0.18 and r²SCAN's by 0.28. Differences within a host missed by 0.14 eV, which is 90% of their mean size, though those over 0.2 eV had the right sign in 93% of pairs. The only three in oxides (Ga₂O₃ and ZnO) were all about 0.4 eV too shallow (34 to 71% of their depth). HSE06's gaps of GaN and AlN are 8% too narrow, and the other hybrids' 5 to 16% too wide. Oxides' gaps may be further off.", "relaxation_energies": "Missed. 20 were too large by 0.17 eV on average (53% of the measured mean), as an offset and not a factor, and the other hybrids' were larger still. In GaN about 0.07 eV of that comes from how the measured ones are defined. Changes within a host were good to 28%, and those over 0.1 eV had the right sign in 96% of pairs. Ten phonon energies were 37% too low, largely as they leave out the ions beyond the cell.", "light": "Missed. All 16 energies were too low, by 0.45 eV on average (17%; DD-r²SCAN's missed by 12% and HISS's by 11%) and by up to 1.3 in ZnO, though changes over 0.2 eV within a host all had the right sign. Ten widths in GaN were within 11% on average, but their order was unreliable.", "cross_sections": "Missed badly. 30 of 44 got a value. The 16 that release under three times their relaxation energy were off by a median factor of 10, and by up to 10⁵. The other 14 were off by a median factor of about 6,000, and by up to 10¹⁰ or more, nearly all too low, as were all 7 at attractive centres.", "barriers": "Missed. The cross-sections' own had a value for only 11, which missed by 0.02 eV on average, or as much as their size. Of the 16 classical barriers on the curves, 8 were under 0.1 eV, and the rest were 0.12 to 2.3 eV. So a high barrier or a small cross-section here doesn't show that the real capture is slow."}, "known_error": "A random sample, of 69 levels of 25 defects, was repeated in HSE06 in a cell about twice as large, at one k-point. In gaps over 2 eV the levels moved by 0.3% of the gap on average, the relaxation energies by 1.5% of their mean and the barriers by 5% of theirs. In narrower gaps those were 1.3%, 7% and 27%, the last mostly in a few cases. Cross-sections typically moved under twofold, but at worst by over 10⁵ (in Ge). By the later, fuller set of those repeats, about one in nine distances between the minima, and one in seven Huang–Rhys factors, moved by 10% or more. Searching 26 crossings in all coordinates changed their barriers by about 20% of their mean, and lowered 5 by over 0.1 eV. In a small cell, VASP's HSE06 repeated 172 sums of the two relaxation energies to 0.3% of their mean in the wider gaps, and to 0.5% in the narrower. In one more it ended in another electronic state, and was 55% higher. A barrier that rests on an extended curve is rough. Searching 61 defects again, with three times the random moves, found a lower state at 7 of their 183 stable charges (4%).", "definitions": "Q is the mass-weighted distance along the straight line from the higher charge's minimum (x = 0) to the lower's (x = 1). A charge's relaxation energy is its energy at the other's structure above its own minimum. Its phonon energy is from the cell's curvature along Q about that minimum, and its Huang–Rhys factor counts the phonons in its relaxation. A barrier on the curves is the least classical energy at which the two states meet, with the carrier at its band's edge. Tunnelling or a crossing off the line can make a real activation energy far lower, and a repulsive centre's field adds to it. Marcus's is (released − λ)²/4λ, for the mean relaxation energy λ, where the two are within twofold. A capture is inverted if it releases more than the final charge's relaxation energy. Light's energies are vertical ones, between the level and that band's edge. They're given where they lie in the gap and both charges keep the carrier on the defect, and don't show that it glows. A width is at half height, for a Gaussian. It takes one vibration along the line for all those in the cell, and so is narrower than they would give wherever soft and stiff ones both take part. A cross-section is for direct capture by many phonons alone, into one final structure, and is the coefficient over √(3kT/m), with the density-of-states mass. It leaves out capture through excited or hydrogen-like states, other vibrations, Auger capture and light, so a real one can be far larger. The carrier is taken to be in its band, though many oxides trap holes by themselves. A host's atom between the sites, with an empty site beside it, has sometimes just swung aside by about 1 Å, with its bonds whole. A small v is a vacancy.", "notes_with_values_in_HSE06_unless_they_name_another_method": ["Some of these results are doubtful; see the notes after them."], "band_gap_eV": {"HSE06": 8.11, "DD-r²SCAN": 10.15, "HISS": 9.45, "r²SCAN": 7.15}, "level_above_valence_band_eV": {"HSE06": 7.62, "DD-r²SCAN": 8.79, "HISS": 8.39, "r²SCAN": 6.79}, "distance_between_the_minima_u½Å": {"HSE06": 3.4, "DD-r²SCAN": 3.67, "HISS": 3.61, "r²SCAN": 3.5}, "longest_move_of_an_atom_Å": {"HSE06": 0.28, "DD-r²SCAN": 0.31, "HISS": 0.31, "r²SCAN": 0.28}, "part_of_each_relaxation_energy_from_ions_beyond_the_cell_eV": 0.39, "states": [{"charge": 0, "net_spin_μB": 0, "structure_in_HSE06": "One Ga lies on a 6-fold site of Al, with 6 O at 1.87 to 2.08 Å. One Y lies 0.30 Å from a 6-fold site of Al, with 6 O at 2.06 to 2.28 Å. Those two atoms are 2.94 Å apart.", "relaxation_energy_eV": {"HSE06": 2.22, "DD-r²SCAN": 2.46, "HISS": 2.45, "r²SCAN": 2.19}, "phonon_energy_meV": {"HSE06": 40, "DD-r²SCAN": 40, "HISS": 40, "r²SCAN": 39}, "Huang_Rhys_factor": {"HSE06": 49.0, "DD-r²SCAN": 55.0, "HISS": 54.0, "r²SCAN": 50.0}}, {"charge": -1, "net_spin_μB": 1, "structure_in_HSE06": "One Ga lies on a 6-fold site of Al, with 6 O at 1.88 to 2.39 Å. One Y lies on a 6-fold site of Al, with 6 O at 2.03 to 2.34 Å. Those two atoms are 2.75 Å apart.", "relaxation_is_a_rough_one_from_an_extended_curve_in": "HSE06, DD-r²SCAN, HISS and r²SCAN", "relaxation_energy_eV": {"HSE06": 1.94, "DD-r²SCAN": 2.39, "HISS": 2.12, "r²SCAN": 1.81}, "phonon_energy_meV": {"HSE06": 36, "DD-r²SCAN": 37, "HISS": 37, "r²SCAN": 34}, "Huang_Rhys_factor": {"HSE06": 47.0, "DD-r²SCAN": 58.0, "HISS": 50.0, "r²SCAN": 45.0}}], "electron_capture": {"reaction": "Ga_Al–Y_Al(0) + e⁻ → Ga_Al–Y_Al(-1)", "centre": "neutral", "energy_released_eV": {"HSE06": 0.5, "DD-r²SCAN": 1.36, "HISS": 1.05, "r²SCAN": 0.36}, "barrier_rests_on_an_extended_curve_in": "HSE06, DD-r²SCAN and r²SCAN", "Marcus's_barrier_eV": {"HSE06": 0.3, "DD-r²SCAN": 0.12, "HISS": 0.17, "r²SCAN": 0.34}, "absorbed_light_that_frees_the_carrier_eV": {"HSE06": 2.72, "DD-r²SCAN": 3.83, "HISS": 3.5, "r²SCAN": 2.55}, "direct_multiphonon_cross_section_at_300_K_cm²": {"HSE06": 6.6e-18, "DD-r²SCAN": 5.4e-15, "HISS": 7.5e-16, "r²SCAN": 2e-18}, "its_range_among_the_hybrids_in_decades": 2.9, "in_HSE06": {"coupling_eV_per_u½Å": 0.18, "coupling_taken_at": "Ga_Al–Y_Al(-1)", "Sommerfeld_factor_at_300_K": 1.0, "coefficient_at_300_K_cm³_per_s": 1.3e-10, "cross_section_cm²": {"150 K": 4.6e-20, "450 K": 8.2e-17}, "its_activation_energy_near_300_K_eV": 0.18}}, "hole_capture": {"reaction": "Ga_Al–Y_Al(-1) + h⁺ → Ga_Al–Y_Al(0)", "centre": "attractive", "energy_released_eV": {"HSE06": 7.62, "DD-r²SCAN": 8.79, "HISS": 8.39, "r²SCAN": 6.79}, "barrier_on_the_curves_eV": {"HSE06": "over 2.5", "DD-r²SCAN": "over 2.5", "HISS": "over 2.5", "r²SCAN": "over 2.5"}, "Marcus's_barrier_eV": {"HSE06": "over 2.5", "DD-r²SCAN": "over 2.5", "HISS": "over 2.5", "r²SCAN": "over 2.5"}, "emitted_light_eV": {"HSE06": 5.4, "DD-r²SCAN": 6.32, "HISS": 5.94, "r²SCAN": 4.6}, "its_width_at_0_K_eV": {"HSE06": 0.75, "DD-r²SCAN": 0.76, "HISS": 0.76, "r²SCAN": 0.73}, "doubts_on_the_cross_section": "In HSE06 the capture releases over three times its relaxation energy, where one vibration gives far too little, and other routes usually take over. An attractive centre often captures much faster through its hydrogen-like states.", "direct_multiphonon_cross_section_at_300_K_cm²": {"HSE06": "under 1e-24", "DD-r²SCAN": "under 1e-24", "HISS": "under 1e-24", "r²SCAN": "under 1e-24"}, "in_HSE06": {"coupling_eV_per_u½Å": 0.011, "coupling_taken_at": "Ga_Al–Y_Al(-1)", "Sommerfeld_factor_at_300_K": 15.0}}, "agreement_between_methods": {"the_level_lies": {"in the gap's upper half": "HSE06, DD-r²SCAN, HISS and r²SCAN"}, "the_lower_barrier_on_the_curves_is": {"the electron's": "HSE06, DD-r²SCAN, HISS and r²SCAN"}, "the_electron's_capture_is": {"not inverted": "HSE06, DD-r²SCAN, HISS and r²SCAN"}, "the_hole's_capture_is": {"inverted": "HSE06, DD-r²SCAN, HISS and r²SCAN"}, "range_of_λ_among_the_hybrids_as_percent_of_its_mean": 15}, "atoms_in_HSE06": {"orbital_that_takes_the_carrier": "By Löwdin's projections at x = 0.5 and one k-point, which can make like atoms differ, it has 38% on Ga1 (mostly s), 9% on O3 (mostly p), 8% on Y1 (mostly d), 6% on O4 (mostly p) and 6% on O2 (mostly p), and 5% on the half of the atoms that is furthest from the defect.", "bonds_and_near_distances_that_change_most_Å_from_0_to_-1": ["O4–Ga1 2.033 → 2.394", "O12–Y1 3.123 → 3.381", "O11–Y1 3.104 → 3.332", "O7–Ga1 2.068 → 2.269", "O13–Y1 3.139 → 3.317", "O8–Ga1 2.076 → 2.236"], "columns": "atom | place at x = 0, in Å from the defect's middle | move to x = 1, in Å | moments at x = 0 and 1, in μB | Bader charges likewise", "nearest_atoms": ["Ga1 | 0.01 -1.41 0.44 | 0.00 0.03 0.14 | 0.00 0.36 | 2.03 1.47", "Y1 | -0.01 1.41 -0.44 | -0.01 -0.18 0.13 | 0.00 0.10 | 2.21 2.16", "O1 | -0.97 -2.79 1.21 | -0.03 -0.03 0.02 | 0.00 0.04 | -1.61 -1.62", "O2 | 1.72 -1.47 1.21 | 0.10 -0.02 0.02 | 0.00 0.08 | -1.61 -1.64", "O3 | -0.77 0.12 1.28 | -0.12 0.12 0.18 | 0.00 0.13 | -1.56 -1.60", "O4 | 0.89 -0.34 -1.05 | 0.07 0.10 -0.25 | 0.00 0.09 | -1.58 -1.62", "O5 | 1.08 3.06 -1.01 | -0.03 -0.11 -0.01 | 0.00 0.00 | -1.65 -1.67", "O6 | -1.98 1.51 -1.01 | 0.03 0.01 -0.01 | 0.00 0.00 | -1.65 -1.66", "O7 | -1.48 -1.34 -1.00 | -0.06 0.00 -0.09 | 0.00 0.06 | -1.65 -1.68", "O8 | 0.74 -2.72 -0.99 | 0.03 0.02 -0.06 | 0.00 0.03 | -1.65 -1.68", "O9 | 1.52 1.45 1.25 | 0.01 0.00 0.03 | 0.00 0.00 | -1.67 -1.67", "O10 | -0.81 2.71 1.26 | -0.01 0.04 0.03 | 0.00 0.00 | -1.68 -1.68", "O11 | -0.73 2.86 -3.08 | 0.00 0.01 -0.03 | 0.00 0.00 | -1.72 -1.73", "O12 | 1.63 1.30 -3.09 | 0.07 0.03 -0.12 | 0.00 0.00 | -1.72 -1.73", "O13 | -1.65 4.03 -0.97 | -0.01 0.01 -0.01 | 0.00 0.00 | -1.72 -1.73"]}, "curves_in_HSE06": {"columns": "x | Q in u½Å | the cell's energy in eV above its own minimum, of Ga_Al–Y_Al(0) | of Ga_Al–Y_Al(-1). Brackets mark a point that the curve leaves out, as one charge's electrons are changing their state there or before it, and a dash one that wasn't obtained.", "points": ["-0.96 | -3.26 | 2.631 | (3.555)", "-0.73 | -2.48 | 1.426 | (2.363)", "-0.50 | -1.69 | 0.624 | (1.564)", "-0.26 | -0.89 | 0.163 | (1.092)", "0.00 | 0.00 | 0.000 | (0.864)", "0.25 | 0.85 | 0.131 | (0.719)", "0.50 | 1.70 | 0.499 | 0.397", "0.75 | 2.55 | 1.071 | 0.107", "1.00 | 3.40 | 1.827 | 0.000", "1.29 | 4.38 | 2.913 | 0.151", "1.58 | 5.36 | 4.199 | 0.604", "1.87 | 6.37 | 5.758 | 1.402", "2.19 | 7.43 | 7.639 | 2.600"]}, "host_crystal": {"primitive_cell_Å": ["-4.7596 0.0000 0.0000", "2.3798 -4.1219 0.0000", "-2.3798 1.3740 4.3321"], "supercell_matrix": [[-2, -3, -1], [0, 2, -1], [3, 0, -1]], "nearest_image_Å": 12.7, "means_over_directions_in_r²SCAN": {"optical_permittivity": 3.1, "static_permittivity": 10.1, "mean_longitudinal_optical_phonon_meV": 108}, "masses_of_one_band_and_valley_in_HSE06": {"electron": {"density_of_states": 0.38, "harmonic_mean": 0.38}, "hole": {"density_of_states": 2.1, "harmonic_mean": 0.9}}}, "notes_on_the_results": {"notes_with_values_in_HSE06_unless_they_name_another_method": ["This Ga_Al–Y_Al(0) lies 0.04 eV above the lowest that was found at that charge. The level between the two charges' lowest states is at 7.66 eV from the valence band's edge.", "Ga_Al–Y_Al(-1) is never the lowest charge (a negative U), by at least 0.37 eV: 0 and -2 are equal at 7.29 eV from the valence band's edge.", "In DD-r²SCAN the carrier changes its orbital on the defect between the minima. The curves keep to one orbital, so barriers beyond that change are less sure."]}, "run_times": ["HSE06 relaxation and search for lower electronic states in our DFT code, 3 runs (190 atoms): 18 to 36 s each on one H100.", "HSE06 in our DFT code: both charges' relaxations, the points of both curves, and the searches for lower electronic states (190 atoms): 147 s on one H100.", "HSE06 relaxation of the perfect supercell, and band edges in the primitive cell, in our DFT code (190 atoms): 22 s on one H200.", "HSE06 electron–phonon couplings with the band edges in our DFT code (190 atoms): 84 s on one H100.", "DD-r²SCAN in our DFT code: both charges' relaxations, the points of both curves, and the searches for lower electronic states (190 atoms): 315 s on one H100.", "DD-r²SCAN relaxation of the perfect supercell, and band edges in the primitive cell, in our DFT code (190 atoms): 14 s on one H200.", "HISS in our DFT code: both charges' relaxations, the points of both curves, and the searches for lower electronic states (190 atoms): 288 s on one H100.", "HISS relaxation of the perfect supercell, and band edges in the primitive cell, in our DFT code (190 atoms): 28 s on one H200.", "r²SCAN in our DFT code: both charges' relaxations, the points of both curves, and the searches for lower electronic states (190 atoms): 588 s on 32 vCPUs (Intel Xeon 6975P-C).", "r²SCAN relaxation of the perfect supercell, and band edges in the primitive cell, in our DFT code (190 atoms): 12 s on 32 vCPUs (AMD EPYC)."]}